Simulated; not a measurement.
{"formula": "ThNiAl", "space_group": "P-62m", "property": "relaxed structure and formation energy", "method": {"name": "r²SCAN", "program": "our DFT code", "known_error": "On alloys and other crystals with few anions or none in our tests, it missed measured formation enthalpies by 0.05 eV per atom and volumes by 1.5% on average. Its competing phases and elements may have used one too. Put on one zero, their energies agreed within 0.13 meV per atom in nine of ten, but about one magnetic run in fifty ended in another state."}, "notes": ["A learned potential took the relaxation's first steps, and DFT finished it. No distortion of lower symmetry was looked for, except any that an order of spins or orbitals brings, so the crystal may be unstable against one.", "The values with spin–orbit coupling rest on a further run, with no atom moved. All the others leave it out. In our tests on ThN and ThTe, the coupling raised the formation energy by 0.01 eV per atom in our DFT code, but by 0.06 and 0.03 in VASP.", "The hull is built from a list of measured and predicted phases of these elements, in the same method. Most of those were relaxed by a learned potential and then loosely by DFT, which in a few left the potential's cell as it was.", "In our tests the cohesive energies of 22 transition metals missed by 0.4 eV per atom on average, and a compound carries its elements' errors in proportion.", "In our tests the cohesive energies of Th to Cm missed by up to 1 eV per atom.", "The states at the Fermi level are averaged over about 0.1 eV.", "A label such as Ni1 counts that element's sites, in the structure's order.", "The formation energy is relative to fcc Th, ferromagnetic fcc Ni and fcc Al.", "Our list of phases has no other structure of this formula, so none was compared.", "Thorium has no stable isotope, so this crystal is radioactive."], "values": {"formation_energy_eV_per_atom": -0.602, "energy_above_hull_meV_per_atom": 0, "cohesive_energy_eV_per_atom": 5.33, "band_gap_eV": 0.0, "states_at_fermi_level_per_eV_per_atom": 0.37, "unenhanced_sommerfeld_coefficient_mJ_per_K2_per_mol_of_atoms": 0.86, "density_g_per_cm3": 9.1, "volume_Å3_per_atom": 19.33, "magnetic_order": "none", "formation_energy_with_spin_orbit_eV_per_atom": -0.617, "band_gap_with_spin_orbit_eV": 0.0, "states_at_fermi_level_with_spin_orbit_per_eV_per_atom": 0.37, "dimensions_of_bonding": 3, "is_polar": false, "nearest_neighbours_Å": {"Ni–Al": 2.59, "Th–Ni": 2.92}, "neighbours": {"Th": "5 Ni (4 at 2.92 and 1 at 2.97 Å), 6 Al (2 at 3.19 and 4 at 3.28 Å) and 4 Th at 3.63 Å", "Ni1": "6 Al at 2.59 Å and 3 Th at 2.97 Å", "Ni2": "3 Al at 2.79 Å and 6 Th at 2.92 Å", "Al": "4 Ni (2 at 2.59 and 2 at 2.79 Å), 2 Al at 2.76 Å and 6 Th (2 at 3.19 and 4 at 3.28 Å)"}, "lowest_mixture_of_other_formulas": [{"formula": "Th2Ni2Al", "space_group": "P4/mbm", "share_of_atoms": 0.625, "formation_energy_eV_per_atom": -0.507, "structure_is_from": "Alexandria"}, {"formula": "ThNi2Al3", "space_group": "P6/mmm", "share_of_atoms": 0.25, "formation_energy_eV_per_atom": -0.668, "structure_is_from": "the Materials Project"}, {"formula": "ThAl2", "space_group": "P6/mmm", "share_of_atoms": 0.125, "formation_energy_eV_per_atom": -0.5, "structure_is_from": "the Materials Project"}], "energy_above_that_mixture_meV_per_atom": -55}, "structure": {"cell": {"a": 7.025, "c": 4.07}, "sites": [["Th", "3f", 0.4235, 0, 0], ["Ni", "1a", 0, 0, 0], ["Ni", "2d", "1/3", "2/3", 0.5], ["Al", "3g", 0.7728, 0, 0.5]], "relaxed_in": "r²SCAN", "before_relaxation": {"source": "a calculated one from the Materials Project", "space_group": "P-62m", "cell": {"a": 7.014, "c": 4.076}, "sites": [["Th", "3f", 0.4229, 0, 0], ["Ni", "1a", 0, 0, 0], ["Ni", "2d", "1/3", "2/3", 0.5], ["Al", "3g", 0.7722, 0, 0.5]]}}, "notes_on_the_results": {"notes": ["The relaxed crystal is itself among the listed phases, one from the Materials Project, and the Materials Project or the COD lists a sample in its space group.", "No lower state came from starting with parallel or opposed spins."]}, "run_times": {"relaxation_and_ground_state": ["Our DFT code, r²SCAN single point, 12 runs: from 13 s (9 atoms, 324 k-points, light settings) to 98 s (18 atoms, 5×5×5 k-mesh, spin-polarised, light settings) on 4 vCPUs, summing to 5.7 min.", "Our DFT code, r²SCAN single point, 2 runs (18 atoms, spin-polarised, light settings): 33 s (162 k-points) and 35 s (180 k-points) on 16 vCPUs (AMD EPYC).", "Our DFT code, r²SCAN relaxation (9 atoms, 243 k-points, 5 steps): 29 s on 4 vCPUs (AMD EPYC).", "Our DFT code, r²SCAN single point with band energies (9 atoms, 360 k-points, bands at 134 k-points): 12 s on 16 vCPUs (AMD EPYC).", "Our DFT code, r²SCAN single point with density of states (9 atoms, 112 k-points, 896-point k-mesh for the density of states): 17 s on 4 vCPUs (AMD EPYC).", "Our DFT code, r²SCAN+SOC single point with density of states (9 atoms, 112 k-points, 896-point k-mesh for the density of states): 26 s on 16 vCPUs (AMD EPYC).", "Together these used 54 vCPU-minutes."]}}